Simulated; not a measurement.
{"formula": "Y8PtTe4Se3", "space_group": "R-3m", "property": "plasma frequency and Fermi velocity", "method": {"name": "r²SCAN+rVV10", "program": "The DFT code and BoltzTraP2 26.3.1", "known_error": "In our tests on 28 metals, its plasma frequencies missed the measured ones by 13% in the median and were mostly too high, most of all in the magnets Fe and FeSn, at 1.7 and 2.6 times the measured."}, "notes": ["BoltzTraP2 interpolated the bands from 3009 irreducible k-points. The sums over the Fermi surface are at 300 K, without spin–orbit coupling. The plasma frequency is Drude's, unscreened. All electrons are taken to have one mean free path λ, which isn't calculated. Correlations that make electrons heavier are left out."], "values": {"plasma_frequency_eV": 2.21, "rms_fermi_velocity_1e5_m_per_s": 3.7, "resistivity_times_mean_free_path_1e-16_ohm_m2": 41.1, "lowest_plasma_frequency_eV": 2.21, "highest_plasma_frequency_eV": 2.22, "resistivity_times_mean_free_path_along_best_axis_1e-16_ohm_m2": 39.4, "resistivity_times_mean_free_path_along_worst_axis_1e-16_ohm_m2": 42.0}, "structure": {"cell": {"a": 8.406, "c": 20.978}, "sites": [["Y", "6c", 0, 0, 0.2579], ["Y", "18h", 0.158, 0.842, 0.0728], ["Pt", "3a", 0, 0, 0], ["Te", "3b", 0, 0, 0.5], ["Te", "9d", 0.5, 0, 0.5], ["Se", "9e", 0.5, 0, 0]], "relaxed_in": "r²SCAN+rVV10", "starting_structure": "a calculated one from the Alexandria database"}, "ground_state": {"method": "r²SCAN+rVV10", "program": "dft", "energy_above_hull_meV_per_atom": 18, "magnetic_order": "none"}, "notes_on_the_results": {"notes": ["The plasma frequency is 2.21 eV in the ab plane and 2.22 along c, with a root mean square of 2.21. On their own k-mesh, these sums have 0.37 states per eV and atom at the Fermi level.", "The resistivity times λ is 42.0 × 10⁻¹⁶ Ω m² in the ab plane and 39.4 along c, with a harmonic mean of 41.1.", "The remaining notes are on the crystal's structure and ground state.", "Spin–orbit coupling takes the ground state's density of states at the Fermi level from 0.37 to 0.28 per eV per atom."]}, "run_times": {"this_property": ["r²SCAN+rVV10 single point with band energies, 13 runs (16 atoms, 5×5×5 k-mesh): from 14 s (bands at 32 k-points) to 1.8 min (bands at 1,003 k-points) on 16 vCPUs, summing to 12 min.", "BoltzTraP2, band interpolation and Boltzmann transport, 6 runs (16 atoms): from 2 s (7 bands, 32 irreducible k-points) to 57 s (7 bands, 3,009 irreducible k-points) on 4 vCPUs (Intel Xeon), summing to 74 s.", "Together these used 3.4 vCPU-hours."]}}